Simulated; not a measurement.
{"formula": "Ag2WO4", "space_group": "Pnnm", "property": "relaxed structure and formation energy", "method": {"name": "r²SCAN", "program": "our DFT code", "known_error": "On oxides and halides in our tests, it missed measured formation enthalpies by 0.07 eV per atom and volumes by 1% on average. Its competing phases and elements may have used any of our builds. Put on one zero, their energies agreed within 0.13 meV per atom in nine of ten, but about one magnetic run in fifty ended in another state."}, "notes": ["The values with spin–orbit coupling rest on a further run, with no atom moved. All the others leave it out. In our tests on six compounds, our DFT code and VASP differed by 0.01 eV per atom on average in the coupling's effect on the formation energy.", "The hull is built from a list of measured and predicted phases of these elements, in the same method. Most of those were relaxed by a learned potential and then loosely by DFT, which in a few left the potential's cell as it was.", "In our tests the cohesive energies of 22 transition metals missed by 0.4 eV per atom on average, and a compound carries its elements' errors in proportion.", "A label such as Ag1 counts that element's sites, in the structure's order.", "The formation energy is relative to fcc Ag, bcc W and O₂ molecules.", "r²SCAN puts Cu's and Ag's filled d levels too high, so such a compound's gap is typically 0.8 to 1.5 eV too narrow, and can close."], "values": {"formation_energy_eV_per_atom": -1.41, "energy_above_hull_meV_per_atom": 0, "cohesive_energy_eV_per_atom": 4.99, "band_gap_eV": 1.87, "gap_is_direct": false, "least_direct_gap_eV": 1.88, "density_g_per_cm3": 8.12, "volume_Å3_per_atom": 13.54, "magnetic_order": "none", "formation_energy_with_spin_orbit_eV_per_atom": -1.4, "band_gap_with_spin_orbit_eV": 1.81, "least_direct_gap_with_spin_orbit_eV": 1.81, "dimensions_of_bonding": 3, "is_polar": false, "nearest_neighbours_Å": {"W–O": 1.78, "Ag–O": 2.14}, "neighbours": {"Ag1 and Ag2": "6 O (2 at 2.14 to 2.26 and 4 at 2.91 to 2.98 Å, the nearest two 180° apart) and 4 Ag at 3.08 to 3.15 Å [more O from 3.49 Å]", "Ag3": "4 O (2 at 2.16 and 2 at 2.45 Å, the nearest two 150° apart) and 2 Ag at 2.97 Å [AgO₄, with angles of 89, 106, 118 and 150°]", "Ag4": "6 O (3 at 2.23 to 2.51 and 3 at 2.84 to 3.15 Å) and 3 Ag (1 at 2.97, 1 at 3.08 and 1 at 3.15 Å) [2 more O at 3.26 to 3.28 Å]", "W1": "6 O (2 at 1.78, 2 at 1.91 and 2 at 2.18 Å) [WO₆ octahedron, uneven bonds, angles 74 to 102°]", "W2": "6 O (3 at 1.79 to 1.80 and 3 at 2.12 to 2.13 Å) [WO₆ octahedron, uneven bonds, angles 73 to 104°]", "O1": "1 W at 1.79 Å and 3 Ag (1 at 2.14 and 2 at 2.91 Å)", "O2": "3 W (1 at 2.13 and 2 at 2.18 Å) and 1 Ag at 2.26 Å", "O3": "2 W at 1.91 and 2.12 Å and 2 Ag at 2.25 and 2.91 Å", "O4": "1 W at 1.78 Å and 3 Ag (1 at 2.16, 1 at 2.51 and 1 at 2.84 Å)", "O5": "1 W at 1.80 Å and 3 Ag (1 at 2.23, 1 at 2.45 and 1 at 2.98 Å)"}, "shortest_distances_of_other_pairs_Å": {"W–W": 3.28, "Ag–W": 3.5}, "lowest_mixture_of_other_formulas": [{"formula": "Ag2W2O7", "space_group": "P-1", "share_of_atoms": 0.786, "formation_energy_eV_per_atom": -1.746, "structure_is_from": "the Materials Project"}, {"formula": "Ag2O", "space_group": "Pn-3m", "share_of_atoms": 0.214, "formation_energy_eV_per_atom": -0.148, "structure_is_from": "the Materials Project"}], "energy_above_that_mixture_meV_per_atom": -7}, "measured": ["Measured on Ag2WO4 (Fd-3m): band gap 3.21 eV (powder, diffuse reflectance).", "Measured on Ag2WO4 (high-temperature, Pnn2): density 7.88 g/cm³.", "Measured on Ag2WO4 (phase not stated): formation enthalpy -221.2 kcal/mol (298 K).", "Measured on Ag2WO4 (phase not stated): formation enthalpy -965.71 kJ/mol, or -1.4298 eV/atom.", "Measured on Ag2WO4 (phase not stated): formation enthalpy -1.37 eV/atom (298 K).", "Measured on Ag2WO4 (β): optical gap 2.93 eV (powder, UV-vis diffuse reflectance)."], "structure": {"cell": {"a": 6.169, "b": 10.135, "c": 12.126}, "sites": [["Ag", "2a", 0, 0, 0], ["Ag", "2c", 0, 0.5, 0], ["Ag", "4e", 0, 0, 0.2818], ["Ag", "8h", 0.0118, 0.2456, 0.1489], ["W", "4f", 0, 0.5, 0.3558], ["W", "4g", 0.4858, 0.7262, 0], ["O", "4g", 0.296, 0.3896, 0], ["O", "4g", 0.3391, 0.916, 0], ["O", "8h", 0.1655, 0.6535, 0.3896], ["O", "8h", 0.1857, 0.4227, 0.2637], ["O", "8h", 0.1822, 0.1748, 0.3867]], "relaxed_in": "r²SCAN", "before_relaxation": {"source": "a calculated one from the Materials Cloud three-dimensional crystals database, as copied in the data set Massive Atomic Diversity", "space_group": "Pnnm", "cell": {"a": 6.184, "b": 9.974, "c": 11.918}, "sites": [["Ag", "2a", 0, 0, 0], ["Ag", "2c", 0, 0.5, 0], ["Ag", "4e", 0, 0, 0.2687], ["Ag", "8h", 0.0161, 0.2472, 0.1383], ["W", "4f", 0, 0.5, 0.3549], ["W", "4g", 0.4812, 0.7212, 0], ["O", "4g", 0.3037, 0.3995, 0], ["O", "4g", 0.3389, 0.9168, 0], ["O", "8h", 0.1614, 0.659, 0.3882], ["O", "8h", 0.1879, 0.4234, 0.2598], ["O", "8h", 0.1911, 0.173, 0.3839]]}}, "notes_on_the_results": {"notes": ["DFT reaches this structure both by itself and after a learned potential has taken the relaxation's first steps. No distortion of lower symmetry was looked for, except any that an order of spins or orbitals brings, so the crystal may be unstable against one.", "Through its 4 to 6 O, each Ag shares edges with 0 to 4 Ag and 0 to 6 W, and corners with 4 to 8 Ag (Ag–O–Ag 72 to 141°) and 2 to 5 W. Through its 6 O, W1 shares edges with 2 Ag and 3 W, and corners with 8 Ag. Through its 6 O, W2 shares edges with 4 Ag and 2 W, and corners with 8 Ag.", "No moments survive from a start with parallel spins.", "The band gap is indirect, from a point near k = (0, 0.26, 0) to the zone-boundary point k = (0, 0.5, 0). At their nearest, the two edges' k-points lie 0.15 Å⁻¹ apart. The least direct gap lies at a point near k = (0, 0.39, 0). Here k is in the reciprocal axes of the conventional cell."]}, "run_times": {"relaxation_and_ground_state": ["The learned potential PET-MAD, first guess at the structure, which DFT may not use (56 atoms): 23 s on 4 vCPUs (AMD EPYC).", "Our DFT code, r²SCAN single point, 3 runs (56 atoms): from 14 s (12 k-points, spin-polarised) to 27 s (48 k-points) on 16 vCPUs (AMD EPYC), summing to 59 s.", "Our DFT code, r²SCAN single point (56 atoms, 8 k-points): 18 s on 4 vCPUs (AMD EPYC).", "Our DFT code, r²SCAN relaxation, 2 runs (56 atoms, 7 steps): 22 s (8 k-points) and 26 s (12 k-points) on 16 vCPUs (AMD EPYC).", "Our DFT code, r²SCAN single point with band energies, 4 runs (56 atoms, 12 k-points): from 14 s (bands at 10 k-points) to 30 s (bands at 40 k-points) on 16 vCPUs (AMD EPYC), summing to 77 s.", "Our DFT code, r²SCAN+SOC single point with band energies (56 atoms, 8 k-points, bands at 14 k-points): 54 s on 16 vCPUs (AMD EPYC).", "Together these used 66 vCPU-minutes."]}}